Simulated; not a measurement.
{"formula": "TiAl3", "space_group": "I4/mmm", "property": "dilute substitutional solute", "of": {"solute": "In"}, "method": {"name": "r²SCAN supercell, relaxed in a fixed cell and corrected for its strain", "program": "dft", "known_error": "In pure non-magnetic metals, plain r²SCAN missed 22 measured heats of solution by 0.13 eV on average and up to 0.5, 32 changes of volume by 0.6 Å³ and up to 3.8, with transition metals' the worst, and 18 bindings with a vacancy by 0.07 eV and up to 0.2, and all three heats at saturation were 0.3 to 0.7 eV too high; no compound was checked."}, "notes": ["One atom of In took the place of one of Al or Ti in a supercell of 64 atoms that repeats every 10.8 Å, and the atoms were relaxed in the fixed cell. Each of three unlike sites was calculated.", "No site between the atoms was calculated. Each relaxation kept its starting symmetry, so a lower form with less would have been missed. Zero-point motion and the entropy of vibrations are left out.", "An element's sites are numbered in the order in which the structure lists them."], "caution": "The crystal's structure or ground state is in some doubt; see the notes after the results.", "values": {"replaces": "Al", "site": ["Al", "4d", 0, 0.5, 0.25], "heat_of_solution_from_its_element_eV": 0.42, "chemical_potential_of_the_replaced_atom_for_that_heat_from_its_element_eV": -0.31, "heat_of_solution_at_saturation_eV": 0.46, "change_of_volume_Å3_per_solute_atom": 6.7, "strongest_binding_with_a_neighbouring_vacancy_that_is_not_rare_at_that_chemical_potential_eV": 0.17, "that_vacancy_is_of": "Ti"}, "structure": {"cell": {"a": 3.824, "c": 8.562}, "sites": [["Ti", "2a", 0, 0, 0], ["Al", "2b", 0, 0, 0.5], ["Al", "4d", 0, 0.5, 0.25]], "relaxed_in": "r²SCAN", "starting_structure": "a calculated one from the Materials Project"}, "ground_state": {"method": "r²SCAN", "program": "dft", "energy_above_hull_meV_per_atom": 9, "magnetic_order": "none"}, "notes_on_the_results": {"notes": ["Its heat of solution on Al2 is 0.42 eV, counted from tetragonal In (space group I4/mmm). That is for the growth of the host that favours the solute most, with a chemical potential, counted from the element at 0 K, of −0.31 eV for Al, in equilibrium with solid TiAl₂ from the Materials Project. It would be 0.56 eV on Al1 and 1.49 eV on Ti, in the growth that favours each. So those differences aren't site preferences. In a growth in which the host is poorest in Al, the In prefers the site of Al2 to that of Ti by 2.00 eV. In a growth in which the host is poorest in Ti, the In prefers the site of Al2 to that of Ti by 0.75 eV. At saturation the heat on Al2 is 0.46 eV, with chemical potentials, counted from the elements at 0 K, of 0.00 eV for In and −0.28 eV for Al, in equilibrium with elemental In and solid Ti₂In₅ from the Materials Project. The higher that is, the less dissolves.", "Relaxing moves the nearest atoms: 8 Al by 0.06 Å outwards on average; 4 Ti by 0.03 Å outwards on average. By the cell's stress and the host's bulk modulus, each atom of In would swell the crystal by 6.7 Å³, or 43% of a mean atom's volume. For the fixed cell's strain, 0.01 eV has been taken off its energy there. No moment was put on the solute.", "Its binding energy with a vacancy of Ti at 2.87 Å is 0.17 eV, so they attract. There the In, which is on Al2, moves 0.06 Å towards the empty site. With other neighbours it is 0.24 eV for Al2 at 2.70 Å and 0.19 eV for Al1 at 2.87 Å. Each is counted from the solute and the vacancy in cells of their own, with every cell corrected for its strain. A lone vacancy takes 1.84 eV on Ti, 2.25 eV on Al1 and 2.51 eV on Al2, in the growth for which the heat of solution is given. A kind that takes over 0.3 eV more than the cheapest is rare, and its binding doesn't count.", "The remaining notes are on the crystal's structure and ground state.", "The crystal lies 9 meV per atom above another structure of this formula, in space group I4/mmm too but with its atoms arranged differently."]}, "run_times": {"this_property": ["Choice of a supercell: 3 s on 16 vCPUs (AMD EPYC).", "r²SCAN single point, 8 runs: from 6 s (4 atoms, 2,304 k-points) to 3.2 min (63 atoms, 144 k-points) on 4 vCPUs, summing to 9.9 min.", "r²SCAN single point, 13 runs: from 16 s (64 atoms, 16 k-points, spin-polarised) to 5.4 min (63 atoms, 144 k-points, spin-polarised) on 16 vCPUs (AMD EPYC), summing to 15 min.", "r²SCAN relaxation in a fixed cell, 17 runs (16 k-points): from 13 s (64 atoms, 3 steps) to 70 s (63 atoms, spin-polarised, 2 steps) on 16 vCPUs, summing to 7.2 min.", "r²SCAN relaxation in a fixed cell, 3 runs (16 k-points): from 59 s (64 atoms, 4 steps) to 1.7 min (63 atoms, spin-polarised, 2 steps) on 4 vCPUs (Intel Xeon), summing to 3.8 min.", "Together these used 6.9 vCPU-hours.", "Its runs, timed or not, include those on the perfect crystal, but not any shared ones behind its elements' energies and its competing phases."]}}